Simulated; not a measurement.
{"formula": "C8H3BrO4Zn", "space_group": "P2_1/c", "property": "Bader charges", "method": {"name": "r²SCAN+rVV10, with Bader's analysis of the density", "program": "our DFT code", "known_error": "In our tests on over 100 crystals, our DFT code's and VASP's mean charges of an element differed by 0.01 e in the median, and by about 0.3 e at most, in perchlorates, where our DFT code's match a calculation with all the electrons."}, "notes": ["Sites are numbered by element in the order of the structure's list, and are given only where an element's atoms differ by 0.05 e or more.", "A Bader charge is not an oxidation state: in a salt it's usually smaller, and in an alloy it also counts how the atoms share the space.", "Our own script averages the atoms' charges, and gives any maximum of the density on a bond between two like atoms of a non-metal or metalloid to those atoms.", "The remaining notes are on the crystal's structure and ground state.", "The gap in r²SCAN+rVV10 is typically 20 to 30% too narrow, by our tests."], "caution": "The crystal's structure or ground state is in some doubt; see the notes after the results.", "values": {"mean_charges_e": {"Zn": 1.42, "H": 0.09, "C": 0.43, "O": -1.26, "Br": -0.04}, "charges_of_unlike_sites_e": {"H1": 0.11, "H2": 0.06, "H3": 0.1, "C1": 1.72, "C2": -0.01, "C3": 1.73, "C4": 0.03, "C5": 0.01, "C6": 0.02, "C7": -0.09, "C8": -0.01}, "mean_basin_volumes_Å3": {"Zn": 11.0, "H": 6.3, "C": 9.0, "O": 15.5, "Br": 36.2}}, "structure": {"cell": {"a": 4.65, "b": 15.316, "c": 11.474, "beta": 96.25}, "sites": [["Zn", "4e", 0.2085, 0.1003, 0.0133], ["H", "4e", 0.073, 0.692, 0.7732], ["H", "4e", 0.124, 0.0481, 0.4866], ["H", "4e", 0.3186, 0.5171, 0.1791], ["C", "4e", 0.2186, 0.542, 0.6776], ["C", "4e", 0.2533, 0.6613, 0.8248], ["C", "4e", 0.258, 0.7105, 0.4553], ["C", "4e", 0.2937, 0.08, 0.5427], ["C", "4e", 0.36, 0.5829, 0.7864], ["C", "4e", 0.3737, 0.702, 0.9273], ["C", "4e", 0.405, 0.1578, 0.5044], ["C", "4e", 0.4052, 0.0434, 0.6483], ["O", "4e", 0.0065, 0.1972, 0.0794], ["O", "4e", 0.03, 0.0695, 0.8608], ["O", "4e", 0.3536, 0.0189, 0.1332], ["O", "4e", 0.4164, 0.6539, 0.5095], ["Br", "4e", 0.2626, 0.1929, 0.3506]], "relaxed_in": "r²SCAN+rVV10", "starting_structure": "a measured one from the Crystallography Open Database"}, "ground_state": {"method": "r²SCAN+rVV10", "program": "our DFT code", "energy_above_hull_meV_per_atom": 231, "magnetic_order": "none"}, "notes_on_the_results": {"notes": ["The remaining notes are on the crystal's structure and ground state.", "Its volume ends 6% smaller than in the measured structure from which it began."]}, "run_times": {"this_property": ["Our DFT code, r²SCAN+rVV10 single point with Bader charges (68 atoms, 56 k-points): 52 s on 16 vCPUs (AMD EPYC)."]}}